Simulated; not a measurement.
{"material": "amorphous SiO₂/largely crystalline HfO₂ with an oxide layer of 50% Lu and 50% Mo", "family": "dipole layers between amorphous silica and largely crystalline hafnia", "design": {"dopant": "Lu", "codopant": "Mo", "share": 50}, "added_cations_1e14_per_cm2": {"Lu": 3.63, "Mo": 3.63}, "method": "Learned potentials made this structure. NEP89 quenched the two films, and PET-MAD relaxed them, and then, with every mass set to 25 u, melted the middle of the stack at 5000 K, held it at 3200 K for 4.5 ps, cooled it to 1400 K in 9 ps and then to 100 K, and relaxed it. r²SCAN at 500 eV (PAW, Γ point, dipole correction) then relaxed it for up to 12 steps, towards 0.12 eV/Å. Atoms tagged 0 stayed where the potentials put them, and those tagged 2 moved as one body. The undoped stacks' and crystalline oxides' values were calculated beforehand in the DFT code, with the same PAW files. A threshold shift is the vacuum step of a blank, which is the same stack with a layer of HfO₂, less this stack's.", "check_against_measurements": "This method missed its check: for six elements, differences between mean shifts were 0.32 V off, where 0.25 was allowed and predicting no change gives 0.44. That supports a large change's direction, and not its size. The other quantities are unchecked. No measured shift was compared for Lu. No measured shift was compared for Mo.", "limits": "There is no silicon channel, gate metal or fixed charge, and the layer was put at the interface by hand. The potentials have no explicit long-range electrostatics. PET-MAD's energies favour large dipoles more than r²SCAN's do, so it probably exaggerates differences between layers. The slab's free faces can set its gap. The melt's height is fixed by an assumed volume for each oxide, which the added thickness mostly repeats.", "note": "This is one small glass. Its step scatters from glass to glass by 0.6 to 1.2 V, depending on the layer, so only the mean of many is a prediction. A state's shares are as the DFT code divides it among the atoms, and another division would give other shares.", "zero_of_the_shifts": "The blank only adds HfO₂ to HfO₂, which should shift nothing, yet its vacuum step lies 0.26 ± 0.05 V from that of the stack with no layer, for an unknown cause. So the zero of these shifts is unsure by about that much, and those from the blank were mostly more negative than the measured ones. This layer's mean shift is negative from the blank and positive from the stack with no layer, so the calculation doesn't show which way it moves a threshold.", "threshold_shift_of_all_cells_V": {"mean": -0.122, "standard_error": 0.081, "cells": 127, "mean_from_the_stack_with_no_layer": 0.147}, "r2SCAN": {"vacuum_step_hafnia_less_silica_eV": -1.386, "slab_gap_eV": 2.146, "highest_filled_state_shares": {"Si": 0.02, "O": 0.9, "Hf": 0.0, "Lu": 0.07, "Mo": 0.0}, "lowest_empty_state_shares": {"Si": 0.0, "O": 0.37, "Hf": 0.05, "Lu": 0.0, "Mo": 0.58}, "threshold_shift_V": -0.706, "largest_force_left_eV_per_angstrom": 0.106, "dopants": {"Lu": {"effective_coordination_number": 4.57, "oxygen_bond_angstrom": 2.151, "share_of_its_oxygens_on_Si": 0.79, "share_of_its_oxygens_on_Hf": 0.21}, "Mo": {"effective_coordination_number": 4.2, "oxygen_bond_angstrom": 1.805, "share_of_its_oxygens_on_Si": 0.11, "share_of_its_oxygens_on_Hf": 0.63}}, "Si_O_Si_bridges": 41, "oxygens_on_one_Si": 14, "O_O_bonds": 0}, "structure_from_the_learned_potentials": {"cell_angstrom": [10.5, 10.5, 30.0], "elements": "Si O Si Si Si O O O O Si O O Si O O O O O Si O O Si O O Si Si O Si O Si O O O O Si O O Si O Si O O O Si Si O Si Si Si O Si O O O Si O O O O O O O O Si O O O O O Si O O O Hf Hf Hf Hf Hf Hf O Hf O Hf O O O O O Hf Hf O O O O Hf O O O Hf O O O O O Hf O O O O Hf Hf Hf Hf O O O O O O O O Hf O Hf O O O Hf O O O O Hf O O O O Hf O Hf O O Hf O O O O Lu O O Mo O Mo Lu O O O O O Mo Mo O O Lu O O O O O Lu", "tags": "11110110001110111110001100100110001001000111100100111100011001000011011112122121111121212221122221111212121121221211221111211221112211222222122211111111111111111111111111", "positions_angstrom": [[10.18, 8.699, 11.55], [3.062, 2.675, 14.239], [6.09, 9.188, 11.352], [2.108, 6.9, 9.483], [8.864, 7.868, 6.49], [10.17, 1.806, 12.124], [1.053, 5.641, 9.264], [5.533, 2.681, 6.827], [7.373, 4.471, 6.187], [2.384, 2.802, 9.043], [9.046, 9.836, 11.708], [9.365, 4.308, 10.282], [5.525, 4.386, 11.833], [10.433, 10.126, 8.718], [3.224, 9.915, 10.276], [8.76, 1.243, 9.943], [9.605, 7.768, 10.302], [3.466, 1.868, 9.785], [8.14, 7.57, 9.592], [9.747, 3.645, 5.538], [7.304, 3.575, 8.631], [9.928, 2.061, 5.918], [5.233, 5.554, 12.92], [10.411, 7.786, 12.844], [4.35, 5.27, 8.947], [6.373, 3.944, 7.338], [2.11, 7.142, 11.046], [0.784, 9.171, 7.706], [3.167, 4.187, 8.828], [9.634, 6.57, 13.644], [6.875, 9.216, 15.438], [6.188, 0.344, 5.808], [8.029, 0.079, 7.654], [1.421, 7.861, 8.392], [10.479, 4.504, 9.085], [2.064, 2.247, 7.58], [4.922, 0.519, 8.161], [3.247, 2.689, 12.654], [10.311, 8.581, 6.569], [8.949, 4.845, 6.32], [3.718, 6.763, 9.027], [8.068, 6.756, 13.43], [4.998, 8.058, 11.612], [7.729, 4.472, 9.989], [4.339, 0.473, 9.7], [1.906, 10.106, 7.023], [2.13, 1.106, 6.446], [8.972, 0.949, 11.562], [5.07, 1.144, 6.661], [5.334, 5.141, 7.679], [2.444, 10.171, 11.711], [0.978, 9.648, 11.347], [5.579, 0.129, 10.704], [7.565, 6.06, 9.756], [7.746, 10.481, 6.048], [3.649, 1.097, 5.863], [9.071, 6.394, 5.815], [5.011, 4.97, 10.383], [4.807, 2.985, 12.232], [9.815, 1.931, 7.548], [0.899, 1.515, 5.448], [2.696, 1.194, 12.165], [9.45, 4.824, 7.877], [9.256, 0.728, 8.486], [8.181, 7.773, 7.975], [7.981, 8.925, 5.608], [2.448, 9.674, 15.827], [7.072, 4.013, 11.389], [8.751, 1.072, 5.331], [3.521, 9.276, 14.62], [7.126, 8.63, 10.232], [0.867, 3.162, 9.562], [7.073, 6.482, 19.127], [7.016, 9.122, 24.24], [3.566, 10.308, 20.574], [8.766, 6.538, 23.141], [5.263, 1.287, 23.138], [3.699, 5.119, 20.503], [5.263, 6.536, 23.142], [1.274, 2.044, 16.835], [3.01, 5.236, 17.44], [5.198, 1.216, 20.897], [6.917, 0.078, 20.454], [1.132, 4.747, 17.052], [1.762, 10.417, 24.609], [9.255, 3.536, 17.226], [0.018, 5.13, 22.662], [1.792, 5.784, 20.896], [0.015, 9.125, 24.241], [1.763, 6.537, 23.145], [0.011, 10.379, 22.657], [4.116, 6.239, 18.782], [6.618, 6.252, 16.198], [3.512, 10.374, 22.654], [0.014, 3.873, 24.243], [7.015, 2.4, 22.851], [1.762, 2.723, 24.666], [1.102, 9.732, 18.807], [5.901, 0.074, 16.696], [5.312, 3.785, 20.53], [8.709, 0.829, 21.005], [8.765, 7.974, 24.668], [4.859, 8.989, 17.627], [5.263, 10.415, 24.611], [4.949, 2.317, 18.939], [0.015, 7.655, 22.85], [4.562, 10.486, 14.996], [7.705, 1.205, 12.619], [8.762, 10.416, 24.615], [5.347, 7.845, 19.337], [8.765, 1.287, 23.14], [3.514, 9.123, 24.239], [0.044, 0.106, 20.309], [1.764, 7.977, 24.669], [1.774, 0.836, 21.032], [4.104, 7.766, 14.563], [7.016, 10.373, 22.655], [3.513, 7.649, 22.853], [7.182, 1.18, 15.465], [9.952, 6.06, 18.919], [2.006, 7.19, 17.278], [7.022, 4.903, 20.493], [0.014, 2.407, 22.848], [0.139, 6.479, 16.995], [4.314, 4.687, 16.095], [7.015, 7.65, 22.852], [8.761, 5.165, 24.612], [2.621, 9.063, 17.841], [9.626, 8.728, 20.356], [2.908, 9.307, 13.061], [5.264, 2.723, 24.665], [3.51, 5.122, 22.659], [10.346, 4.945, 20.574], [7.285, 8.905, 19.284], [7.012, 5.124, 22.657], [3.513, 2.4, 22.851], [5.262, 5.164, 24.615], [3.513, 3.872, 24.242], [8.766, 2.724, 24.668], [1.761, 1.289, 23.137], [9.286, 8.01, 17.718], [5.264, 7.974, 24.665], [7.014, 3.871, 24.24], [1.764, 5.166, 24.622], [6.649, 9.338, 12.909], [9.914, 1.273, 18.748], [6.48, 0.874, 18.612], [3.584, 6.95, 12.499], [6.334, 3.916, 18.174], [0.721, 3.523, 19.477], [8.697, 7.608, 19.333], [2.369, 3.855, 11.972], [7.658, 0.079, 14.145], [0.31, 3.721, 11.951], [10.202, 5.155, 13.198], [3.369, 3.806, 18.832], [5.384, 9.222, 20.8], [5.249, 6.392, 21.021], [4.841, 1.889, 16.898], [6.137, 4.579, 16.458], [0.073, 2.736, 17.952], [8.632, 3.841, 20.506], [10.035, 6.773, 15.224], [3.062, 1.496, 15.835], [3.306, 8.525, 19.694], [9.265, 10.22, 14.43], [3.569, 0.724, 18.814], [6.888, 3.698, 15.253], [8.735, 6.381, 21.02], [6.354, 7.422, 14.248]]}, "structure_after_r2SCAN": {"cell_angstrom": [10.5, 10.5, 30.0], "elements": "Si O Si Si Si O O O O Si O O Si O O O O O Si O O Si O O Si Si O Si O Si O O O O Si O O Si O Si O O O Si Si O Si Si Si O Si O O O Si O O O O O O O O Si O O O O O Si O O O Hf Hf Hf Hf Hf Hf O Hf O Hf O O O O O Hf Hf O O O O Hf O O O Hf O O O O O Hf O O O O Hf Hf Hf Hf O O O O O O O O Hf O Hf O O O Hf O O O O Hf O O O O Hf O Hf O O Hf O O O O Lu O O Mo O Mo Lu O O O O O Mo Mo O O Lu O O O O O Lu", "tags": "11110110001110111110001100100110001001000111100100111100011001000011011112122121111121212221122221111212121121221211221111211221112211222222122211111111111111111111111111", "positions_angstrom": [[10.135, 8.663, 11.471], [2.839, 2.678, 14.07], [6.036, 9.104, 11.293], [2.092, 6.866, 9.435], [8.864, 7.868, 6.49], [10.156, 1.703, 12.146], [1.062, 5.606, 9.181], [5.533, 2.681, 6.827], [7.373, 4.471, 6.187], [2.384, 2.802, 9.043], [8.991, 9.781, 11.66], [9.363, 4.294, 10.277], [5.521, 4.28, 11.809], [10.433, 10.126, 8.718], [3.159, 9.854, 10.118], [8.747, 1.24, 9.943], [9.57, 7.715, 10.249], [3.45, 1.842, 9.781], [8.098, 7.53, 9.568], [9.747, 3.645, 5.538], [7.304, 3.575, 8.631], [9.928, 2.061, 5.918], [5.231, 5.419, 12.923], [10.363, 7.764, 12.775], [4.35, 5.27, 8.947], [6.373, 3.944, 7.338], [2.031, 7.1, 10.993], [0.784, 9.171, 7.706], [3.167, 4.187, 8.828], [9.475, 6.511, 13.366], [6.681, 9.057, 15.296], [6.188, 0.344, 5.808], [8.029, 0.079, 7.654], [1.421, 7.861, 8.392], [10.473, 4.481, 9.071], [2.064, 2.247, 7.58], [4.922, 0.519, 8.161], [3.214, 2.592, 12.517], [10.311, 8.581, 6.569], [8.949, 4.845, 6.32], [3.718, 6.763, 9.027], [7.958, 6.657, 12.897], [5.011, 7.911, 11.582], [7.733, 4.45, 9.981], [4.301, 0.438, 9.661], [1.906, 10.106, 7.023], [2.13, 1.106, 6.446], [8.934, 0.892, 11.555], [5.07, 1.144, 6.661], [5.334, 5.141, 7.679], [2.394, 10.066, 11.56], [0.907, 9.623, 11.21], [5.484, 0.051, 10.712], [7.52, 6.024, 9.735], [7.746, 10.481, 6.048], [3.649, 1.097, 5.863], [9.071, 6.394, 5.815], [4.961, 4.964, 10.415], [4.792, 2.874, 12.182], [9.815, 1.931, 7.548], [0.899, 1.515, 5.448], [2.705, 1.055, 12.112], [9.45, 4.824, 7.877], [9.256, 0.728, 8.486], [8.181, 7.773, 7.975], [7.981, 8.925, 5.608], [2.18, 9.494, 15.462], [7.055, 3.931, 11.349], [8.751, 1.072, 5.331], [3.37, 9.092, 14.383], [7.07, 8.603, 10.157], [0.848, 3.136, 9.544], [6.569, 6.33, 18.73], [6.494, 8.916, 23.843], [3.066, 10.138, 20.184], [8.244, 6.331, 22.744], [4.742, 1.08, 22.742], [3.176, 4.934, 20.097], [4.742, 6.329, 22.746], [0.865, 1.862, 16.414], [2.586, 5.075, 17.016], [4.672, 1.022, 20.522], [6.422, -0.127, 20.094], [0.69, 4.585, 16.67], [1.241, 10.21, 24.213], [8.826, 3.321, 16.715], [-0.503, 4.923, 22.265], [1.268, 5.604, 20.504], [-0.507, 8.918, 23.844], [1.242, 6.33, 22.749], [-0.511, 10.172, 22.26], [3.608, 6.068, 18.41], [6.516, 5.962, 15.83], [2.991, 10.167, 22.258], [-0.507, 3.666, 23.846], [6.494, 2.193, 22.454], [1.24, 2.516, 24.27], [0.604, 9.537, 18.42], [5.59, -0.125, 16.442], [4.784, 3.604, 20.162], [8.21, 0.648, 20.609], [8.244, 7.767, 24.271], [4.425, 8.812, 17.288], [4.742, 10.208, 24.215], [4.475, 2.153, 18.574], [-0.506, 7.448, 22.454], [4.345, 10.352, 14.737], [7.667, 1.14, 12.605], [8.241, 10.209, 24.219], [4.857, 7.663, 18.974], [8.244, 1.08, 22.744], [2.993, 8.916, 23.842], [-0.46, -0.056, 19.878], [1.242, 7.77, 24.273], [1.265, 0.652, 20.628], [4.003, 7.605, 14.39], [6.495, 10.166, 22.258], [2.992, 7.442, 22.457], [7.006, 1.015, 15.426], [9.392, 5.838, 18.528], [1.573, 7.03, 16.896], [6.5, 4.711, 20.057], [-0.508, 2.2, 22.451], [-0.296, 6.32, 16.696], [4.014, 4.665, 15.746], [6.494, 7.443, 22.455], [8.24, 4.958, 24.216], [2.164, 8.915, 17.476], [9.111, 8.565, 20.006], [2.84, 9.11, 12.824], [4.743, 2.516, 24.268], [2.989, 4.915, 22.262], [9.828, 4.732, 20.176], [6.791, 8.744, 18.886], [6.49, 4.917, 22.26], [2.992, 2.193, 22.455], [4.741, 4.957, 24.218], [2.991, 3.664, 23.846], [8.244, 2.517, 24.272], [1.24, 1.082, 22.74], [8.871, 7.877, 17.404], [4.743, 7.767, 24.269], [6.493, 3.664, 23.844], [1.242, 4.959, 24.225], [6.608, 9.267, 12.827], [9.454, 1.114, 18.306], [6.033, 0.75, 18.317], [3.542, 6.754, 12.362], [5.935, 3.75, 17.872], [0.222, 3.352, 19.059], [8.207, 7.436, 18.971], [2.394, 3.744, 11.738], [7.569, -0.022, 14.098], [0.316, 3.61, 11.906], [10.228, 5.141, 13.062], [2.89, 3.635, 18.404], [4.876, 9.036, 20.43], [4.732, 6.193, 20.632], [4.471, 1.759, 16.572], [5.805, 4.378, 16.114], [-0.364, 2.566, 17.498], [8.115, 3.662, 20.142], [9.503, 6.7, 14.987], [2.714, 1.298, 15.524], [2.818, 8.35, 19.314], [9.163, 10.101, 14.437], [3.081, 0.515, 18.386], [6.417, 3.396, 14.907], [8.219, 6.204, 20.622], [6.307, 7.254, 13.97]]}, "run_times": ["melt and quench of 2 cells with the learned potential PET-MAD, 64 runs (170 atoms): 2,502 to 6,261 s each on 4 vCPUs (AMD EPYC, Intel Xeon).", "r²SCAN relaxation, 128 runs (170 atoms): 121 to 1,230 s each on 16 vCPUs (AMD EPYC, Intel Xeon).", "HSE06 single point, 4 runs (170 atoms): 420 to 879 s each on 16 vCPUs (AMD EPYC)."]}